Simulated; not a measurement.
{"formula": "Gd3Pt2Tl3", "space_group": "P-62m", "property": "magnetic ground state among collinear orders", "method": {"name": "r²SCAN", "program": "dft", "known_error": "On compounds whose moments are Gd's in our tests, it told rightly whether a magnet has a net moment or is an antiferromagnet in 74 of 88, and gave a net moment to 14 of the 68 antiferromagnets. Its competing phases and elements may have used any of our builds. Put on one zero, their energies agreed within 0.13 meV per atom in nine of ten, but about one magnetic run in fifty ended in another state."}, "notes": ["The moments are spins alone, and a site's is that within a sphere whose radius is about 0.4 of its atom's shortest bond.", "The values with spin–orbit coupling rest on a further run, with no atom moved and the spins started along c. All the others leave it out.", "r²SCAN can choose the wrong magnetic order in a metal."], "caution": "Some of these results are doubtful; see the notes after them.", "values": {"magnetic_order": "antiferromagnetic", "kind_of_order_is_decided_in_this_method": true, "net_moment_μB_per_formula_unit": 0.0, "site_moments_μB": {"Gd": [7.08, -7.08]}, "with_spin_orbit": {"sizes_of_spin_moments_μB": {"Gd": 7.05}}, "without_it_on_the_same_k_points": {"sizes_of_spin_moments_μB": {"Gd": 7.08}}, "list_of_orders": [{"order": "the ground state's order (spins opposed in all of the Gd–Gd pairs at 3.66 Å, 2/3 at 4.06 Å and none at 5.69 Å)", "energy_meV_per_magnetic_atom": -9.0}, {"order": "spins opposed in none of the Gd–Gd pairs at 3.66 Å, 1/3 at 4.06 Å and 2/3 at 5.69 Å", "energy_meV_per_magnetic_atom": -3.7}, {"order": "parallel spins", "energy_meV_per_magnetic_atom": 0}, {"order": "spins opposed in none of the Gd–Gd pairs at 3.66 Å, 2/3 at 4.06 Å and none at 5.69 Å", "energy_meV_per_magnetic_atom": 1.1}]}, "structure": {"cell": {"a": 7.819, "c": 3.674}, "sites": [["Gd", "3f", 0.42, 0, 0], ["Pt", "2d", "1/3", "2/3", 0.5], ["Tl", "3g", 0.7659, 0, 0.5]], "relaxed_in": "r²SCAN", "starting_structure": "a calculated one from the Alexandria database"}, "ground_state": {"method": "r²SCAN", "program": "dft", "energy_above_hull_meV_per_atom": 0}, "notes_on_the_results": {"notes": ["By their coarse meshes of k-points, the list's energies can be several meV off.", "Spins are opposed in all of the Gd–Gd pairs at 3.67 Å and in 2/3 at 4.06 Å.", "This is the lowest state found from seven collinear starts. The list's distances and energies, per Gd, are from rougher runs with fewer k-points, on the structure relaxed from parallel spins. With the two compared states relaxed and with the full k-points, this state lies 9.6 meV per Gd below parallel spins. The list leaves out further states, from +3.5 up.", "By our own fit to the orders' energies, the couplings compete. So a non-collinear order, which this search leaves out, is likely to be lower."]}}